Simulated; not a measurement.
{"formula": "La3Zn3Ge2SbO14", "space_group": "P321", "property": "large polarons", "method": {"name": "r²SCAN, by Fröhlich's model and Feynman's solution of it, from the band masses, the Born charges and the vibrations at Γ", "program": "dft", "known_error": "In our tests on six simple semiconductors and halides, the electrons' coupling lay within 20% of the value that follows from measurements in five (listed by Devreese, arXiv:cond-mat/0004497) and was half of it in CuCl (whose measured phonon we took from memory), and holes, edges of d or f bands and compounds of Pb, Bi or Po weren't tested."}, "notes": ["The values leave out spin–orbit coupling.", "The remaining notes are on the crystal's structure and ground state.", "The gap in r²SCAN is typically 20 to 30% too narrow, by our tests."], "caution": "Some of these results are doubtful; see the notes after them.", "values": {"electron_frohlich_coupling": null, "electron_polaron_binding_meV": null, "electron_polaron_mass_m_e": null, "hole_frohlich_coupling": null, "hole_polaron_binding_meV": null, "hole_polaron_mass_m_e": null, "mean_longitudinal_polar_phonon_meV": null}, "structure": {"cell": {"a": 8.328, "c": 5.238}, "sites": [["La", "3e", 0.4214, 0, 0], ["Zn", "3f", 0.7633, 0, 0.5], ["Ge", "2d", "1/3", "2/3", 0.5501], ["Sb", "1a", 0, 0, 0], ["O", "2d", "1/3", "2/3", 0.2169], ["O", "6g", 0.0837, 0.2238, 0.2192], ["O", "6g", 0.1516, 0.681, 0.6993]], "relaxed_in": "r²SCAN", "starting_structure": "a calculated one from the Materials Project"}, "ground_state": {"method": "r²SCAN", "program": "dft", "energy_above_hull_meV_per_atom": 3, "magnetic_order": "none"}, "notes_on_the_results": {"notes": ["A vibration at Γ is imaginary, at 57i cm⁻¹, so the crystal would distort. That vibration's kinetic energy is 72% O and 24% La. The model can't be solved with that vibration. ε∞, which doesn't depend on the vibrations, is 3.73."]}, "run_times": {"this_property": ["r²SCAN DFPT Γ-point phonons, permittivity and Born charges with their ground state (23 atoms, 36 k-points, further k-points of its own for the field's response): 54 s on 16 vCPUs (AMD EPYC).", "r²SCAN single point with band energies, 2 runs (23 atoms, 36 k-points): 13 s (bands at 56 k-points) and 15 s (bands at 71 k-points) on 16 vCPUs (AMD EPYC).", "r²SCAN single point with band energies, 4 runs (23 atoms, 36 k-points): from 10 s (bands at 1 k-point) to 15 s (bands at 9 k-points) on 4 vCPUs (AMD EPYC), summing to 52 s.", "Together these used 25 vCPU-minutes."]}}